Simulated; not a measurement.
{"formula": "Sc3Pt2Au", "space_group": "P4/mmm", "property": "surface energy and work function", "of": {"face": "(1 1 0)", "termination": "Sc3Pt2Au, with Sc3Pt2Au at 2.33 Å beneath it as cut"}, "method": {"name": "r²SCAN on a slab", "program": "dft", "known_error": "In our r²SCAN tests, work functions were 0.2 eV too low on average and up to 0.7 (37 faces of 16 crystals), and five elements' mean surface energies within 21% of measurement; compounds' are untested."}, "notes": ["The surface stress is rough: in our test on one face of a metal, it went from 0.8 to 1.9 N/m with the mesh and the thickness.", "The slab is bare and stoichiometric. A learned potential (PET-OMat) chose its cut and starting positions, from which r²SCAN relaxed it. A reconstruction may have been missed, and no other thickness was tried.", "The values leave out spin–orbit coupling."], "structure": {"cell": {"a": 3.296, "c": 10.082}, "sites": [["Sc", "1a", 0, 0, 0], ["Sc", "2g", 0, 0, 0.3236], ["Pt", "2h", 0.5, 0.5, 0.1621], ["Au", "1d", 0.5, 0.5, 0.5]], "relaxed_in": "r²SCAN", "starting_structure": "a calculated one from the Alexandria database", "slab": {"atoms": 30, "thickness_A": 11.7, "surface_cell": {"a": 4.66, "b": 10.08, "gamma": 90.0}}}, "values": {"surface_energy_J_per_m2": 1.23, "work_function_eV": 3.59, "tensile_surface_stress_averaged_over_directions_N_per_m": 2.1, "outer_atoms_move_out_from_slab_middle_A": {"Sc": 0.03, "Pt": -0.24, "Au": -0.15}}, "ground_state": {"method": "r²SCAN", "program": "dft", "energy_above_hull_meV_per_atom": 7, "magnetic_order": "none"}, "notes_on_the_results": {"notes": ["The cut breaks 17.0 Sc–Pt (2.84 to 2.85 Å), 12.8 Sc–Sc (3.30 Å), 8.5 Pt–Pt (3.30 Å), 8.5 Sc–Au (2.93 Å) and 4.3 Au–Au (3.30 Å) bonds per nm², for the two new faces together."]}, "run_times": {"this_property": ["The learned potential PET-OMat, first guess at the structure, which DFT may not use (6 atoms): 8 s on 4 vCPUs (AMD EPYC).", "The learned potential PET-OMat, screening and relaxations of candidate slabs, 3 runs (at most 112 atoms): from 17 s (1 face) to 2.2 min (14 faces) on 16 vCPUs (Intel Xeon), summing to 3.3 min.", "r²SCAN relaxation in a fixed cell, 5 runs (cell with vacuum): from 9 s (12 atoms, 121 k-points, 4 steps) to 2.5 min (60 atoms, 36 k-points, 7 steps) on 16 vCPUs, summing to 7.2 min.", "r²SCAN single point, 6 runs: from 13 s (12 atoms, 1,620 k-points) to 2.8 min (30 atoms, 102 k-points, cell with vacuum) on 16 vCPUs, summing to 8.8 min.", "r²SCAN single point, 4 runs: from 22 s (6 atoms, 2,023 k-points) to 80 s (12 atoms, 289 k-points, cell with vacuum) on 4 vCPUs (Intel Xeon), summing to 3.4 min.", "Together these used 5.4 vCPU-hours.", "These runs were for 5 cuts of its faces together."]}}